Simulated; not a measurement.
{"formula": "YTiSbO6", "space_group": "P-31c", "property": "large polarons", "method": {"name": "r²SCAN, by Fröhlich's model and Feynman's solution of it, from the band masses, the Born charges and the vibrations at Γ", "program": "dft", "known_error": "In our tests on six simple semiconductors and halides, the electrons' coupling lay within 20% of the value that follows from measurements in five (listed by Devreese, arXiv:cond-mat/0004497) and was half of it in CuCl (whose measured phonon we took from memory), and holes, edges of d or f bands and compounds of Pb, Bi or Po weren't tested."}, "notes": ["Spin–orbit coupling is left out. Where an edge is made of the levels of Sb, other than s levels, it can change that carrier's mass severalfold, and the other values change with the mass.", "Masses are in electron masses, at the polar phonons' energy from each band edge, and α is the Fröhlich coupling. The model leaves out short-range forces, which can trap a carrier whatever its α.", "Here k is in the reciprocal vectors of the cell that is given.", "The remaining notes are on the crystal's structure and ground state.", "In a wide-gap oxide of Ti, V, Nb, Ta, Mo or W, the gap in r²SCAN is typically 0 to 15% below the measured edge of absorption, by our tests."], "values": {"electron_frohlich_coupling": null, "electron_polaron_binding_meV": null, "electron_polaron_mass_m_e": null, "hole_frohlich_coupling": null, "hole_polaron_binding_meV": null, "hole_polaron_mass_m_e": null, "mean_longitudinal_polar_phonon_meV": 73}, "structure": {"cell": {"a": 5.17, "c": 9.718}, "sites": [["Y", "2b", 0, 0, 0], ["Ti", "2c", "1/3", "2/3", 0.25], ["Sb", "2d", "2/3", "1/3", 0.25], ["O", "12i", 0.002, 0.3626, 0.1392]], "relaxed_in": "r²SCAN", "starting_structure": "a calculated one from the Alexandria database"}, "ground_state": {"method": "r²SCAN", "program": "dft", "energy_above_hull_meV_per_atom": 20, "magnetic_order": "none"}, "notes_on_the_results": {"notes": ["ε∞ is 4.29 and ε₀ is 20.3, and 1/ε∞ − 1/ε₀, as a mean over directions, is 0.184. The longitudinal polar modes that screen most lie between 41 and 91 meV.", "Electrons, at Γ: the conductivity mass is 1.4, and α uses ⟨√m⟩² = 2.3, over 2 bands. Summed over the polar modes, α is 4.05, and with a mean phonon of 70 meV the length √(ħ/2mω) is 4.9 Å. The polaron is bound by 302 meV, and its mass is 6.0. With the band's anisotropy, the coupling is taken to add to the polaron's mass as α = 5.12 would in a round band. The bands' mixing, which is left out, would make the polaron heavier. By direction and band, the masses run from about 0.99 to 180 or more, so one mass stands for them only roughly. So heavy a carrier, with so short a length, may really be a small polaron, which this model doesn't describe. Another valley at M, 0.11 eV further from the gap, is left out. None of these numbers for the electrons counts as a value, since in some directions their band turns back short of the energy at which its mass is fitted, which can make the conductivity mass several times too light.", "Holes, at a point near k = (0.33, 0, 0): the conductivity mass is 3.9, and α uses ⟨√m⟩² = 5.3. Summed over the polar modes, α is 5.83, and with a mean phonon of 74 meV the length √(ħ/2mω) is 3.1 Å. The polaron is bound by 480 meV, and its mass is 150. With the band's anisotropy, the coupling is taken to add to the polaron's mass as α = 8.24 would in a round band. By direction and band, the masses run from about 1.8 to 17 or more, so one mass stands for them only roughly. The polaron's binding and mass are unsure, since so strongly coupled a carrier may well trap itself and hop, which a large polaron's model doesn't describe. None of these numbers for the holes counts as a value, since in r²SCAN another valley at Γ, or a flat stretch of the band, lies within 0.05 eV of their edge, and the model leaves that out."]}, "run_times": {"this_property": ["r²SCAN DFPT Γ-point phonons, permittivity and Born charges with their ground state (18 atoms, 48 k-points, further k-points of its own for the field's response): 72 s on 16 vCPUs (Intel Xeon).", "r²SCAN single point with band energies, 2 runs (18 atoms, 48 k-points): 14 s (bands at 204 k-points) and 15 s (bands at 56 k-points) on 16 vCPUs.", "r²SCAN single point with band energies, 6 runs (18 atoms, 48 k-points): from 9 s (bands at 1 k-point) to 18 s (bands at 6 k-points) on 4 vCPUs (Intel Xeon), summing to 70 s.", "Together these used 32 vCPU-minutes."]}}